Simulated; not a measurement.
{"formula": "ScNi2Sb", "space_group": "P6_3/mmc", "property": "band gap", "method": {"name": "HSE06, without phonons or spin–orbit coupling", "program": "dft", "known_error": "In our tests HSE06 closed several narrow gaps, of up to 0.3 eV, and an optical one of 0.75 eV. A zero can also be false where the real crystal has a lower symmetry."}, "values": {"band_gap_eV": 0.0, "band_gap_with_spin_orbit_eV": null}, "structure": {"cell": {"a": 4.195, "c": 8.229}, "sites": [["Sc", "2c", "1/3", "2/3", 0.25], ["Ni", "4f", "1/3", "2/3", 0.591], ["Sb", "2a", 0, 0, 0]], "relaxed_in": "r²SCAN", "starting_structure": "a calculated one from the Alexandria database"}, "ground_state": {"method": "r²SCAN", "program": "dft", "energy_above_hull_meV_per_atom": 140, "band_gap_eV": 0.0, "band_gap_with_spin_orbit_eV": 0.0, "magnetic_order": "none"}, "notes_on_the_results": {"notes": ["HSE06 with spin–orbit coupling wasn't run, since so plain a metal would have no gap with it either."]}, "run_times": {"this_property": ["HSE06 single point with band energies (8 atoms, 196 k-points, bands at 7 k-points): 42 s on 16 vCPUs (AMD EPYC)."]}}